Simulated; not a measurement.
{"material": "amorphous Ge₃₂As₂₄Te₄₄", "family": "selector and phase-change alloys", "design": {"base": "Te", "second": "As", "second_percent": 24, "third": "Ge", "third_percent": 32, "fourth": null, "fourth_percent": 0}, "nominal_atomic_percent": {"As": 24.0, "Ge": 32.0, "Te": 44.0}, "method": "One cell of this glass, which learned potentials quenched from the melt and DFT then relaxed. One cell's values scatter about the glass's. The melts were cooled under a load, which was chosen to bring six trial glasses near their measured densities. So fast a quench leaves more disorder than a real glass has, and the composition may really crystallise or unmix. VASP then calculated the cells in r²SCAN+rVV10 at one k-point, without spin. A learned potential proposes how the ions follow a strain or a field, and directions in which it slides are pinned. That can leave one cell's modulus a fifth too high. The moduli are Voigt's averages, an upper bound. Neighbours are counted within 0.4 Å of the sum of their covalent radii but not across four-membered rings, and their means are over the atoms. The mean bond length averages each kind of bond's median. The formation energy is from the elements' crystals and molecules, with no correction. The electrons' responses are plain r²SCAN's. The spectrum is of independent electrons on a finer mesh, with the empty bands raised by HSE06's shift. Tauc's line is fitted where α is 100,000 to 400,000 per cm. The index is at 1550 nm, from that spectrum alone. The index leaves out the defects' absorption, below the Tauc gap or under 0.25 eV in r²SCAN. A nearly gapless cell's index can be a fifth from the others'.", "check_against_measurements": {"summary": "Against measurements on chalcogenide films and glasses, this method's mean error, and its root-mean-square error in a change, were: density 3% low and 4% (32 cases, and 1 with no value); Young's modulus 14% low and 20% (32 cases); index 7% high and 11% (18 cases); dielectric constant κ 4% high and 24% (8 cases, and 2 with no value); Tauc gap 22% low and 29% (27 cases). Over amorphous materials of all sorts, they were 1% high and 2% for 50 bond lengths, and 1% high and 13% for 53 coordination numbers. Between like materials the Tauc gap did no better than predicting no change. There were too few cases to judge dielectric constant κ. No formation energy or thermal conductivity was compared.", "properties": {"density": {"bar": "met", "least_change_taken_as_resolved": "10%"}, "Young's modulus": {"bar": "missed, with an error in a change of 20%, against a bar of 13% and 44% for predicting no change", "least_change_taken_as_resolved": "22%"}, "refractive index": {"bar": "missed, with an error in a change of 11%, against a bar of 3.5% and 22% for predicting no change", "least_change_taken_as_resolved": "13%"}, "mean bond length": {"bar": "missed, with an error in a change of 2.7% among films, against a bar of 2% and 22% for predicting no change", "least_change_taken_as_resolved": "4%"}, "mean coordination number": {"bar": "missed, with an error in a change of 13% (15% among films), against a bar of 10% and 69% for predicting no change", "least_change_taken_as_resolved": "17%"}}, "failed": {"Tauc gap, between like materials": "an error in a change of 29%, against a bar of 9% and 24% for predicting no change"}}, "atoms_in_the_cell": {"As": 24, "Ge": 32, "Te": 44}, "density_g_per_cm3": 5.374, "youngs_modulus_gpa": 28.052, "mean_coordination": 2.98, "mean_bond_length_angstrom": 2.619, "formation_energy_ev_per_atom": 0.075, "bulk_modulus_gpa": 19.909, "shear_modulus_gpa": 11.086, "failures": [], "structure_from_the_learned_potential": {"cubic_cell_side_angstrom": 14.348, "positions_angstrom": {"As": [[12.122, 4.537, 1.839], [8.106, 4.477, 10.497], [13.756, 9.109, 2.677], [5.831, 1.028, 10.506], [8.862, 4.691, 13.697], [7.156, 4.16, 4.054], [12.807, 8.087, 0.636], [0.349, 4.054, 5.827], [1.296, 2.322, 12.556], [3.928, 13.206, 13.178], [1.83, 8.965, 2.525], [8.746, 1.332, 13.176], [11.735, 8.242, 7.227], [7.958, 4.068, 8.02], [2.47, 11.062, 1.366], [5.495, 4.178, 7.973], [1.282, 0.479, 14.323], [1.391, 4.897, 7.893], [6.293, 10.55, 13.37], [6.579, 1.381, 0.061], [4.991, 11.638, 11.593], [13.418, 2.732, 2.917], [0.183, 8.586, 13.293], [4.742, 1.204, 12.716]], "Ge": [[2.988, 6.788, 7.346], [14.202, 12.905, 7.505], [9.824, 13.194, 4.852], [5.756, 7.927, 4.707], [10.375, 12.97, 10.359], [7.76, 6.409, 4.906], [2.728, 3.672, 14.075], [13.545, 1.439, 0.868], [11.712, 1.033, 3.861], [5.464, 7.004, 8.007], [6.595, 3.853, 14.292], [13.374, 11.601, 1.872], [5.868, 13.812, 7.101], [11.477, 5.347, 4.053], [6.717, 13.128, 10.795], [10.608, 4.388, 10.595], [6.961, 11.405, 3.785], [8.019, 2.044, 10.909], [11.495, 2.092, 11.423], [4.618, 1.765, 7.682], [1.476, 8.739, 7.662], [6.032, 0.758, 3.775], [11.143, 9.907, 9.002], [10.032, 8.203, 12.535], [3.396, 8.011, 11.133], [13.738, 8.055, 8.693], [14.027, 14.116, 9.738], [1.924, 7.719, 0.44], [13.946, 5.747, 9.636], [12.476, 10.264, 5.957], [5.177, 4.203, 5.534], [12.719, 2.866, 7.004]], "Te": [[5.319, 9.404, 6.763], [1.804, 5.984, 11.373], [13.343, 10.032, 10.352], [0.776, 10.471, 5.795], [4.711, 4.688, 12.681], [12.661, 13.475, 11.85], [3.566, 6.269, 4.766], [4.18, 8.572, 13.654], [0.721, 11.121, 13.703], [4.864, 12.752, 4.69], [2.274, 14.011, 10.335], [9.807, 1.07, 9.252], [5.861, 7.442, 10.534], [8.987, 9.523, 10.484], [9.702, 3.534, 1.631], [13.568, 2.346, 9.717], [3.123, 1.673, 1.436], [8.481, 13.04, 2.436], [11.792, 13.89, 1.061], [13.341, 3.325, 13.344], [11.366, 11.064, 3.716], [5.707, 5.12, 2.072], [8.304, 6.63, 7.477], [11.782, 6.369, 11.96], [11.457, 5.155, 8.225], [2.383, 2.557, 8.961], [1.531, 5.32, 1.365], [8.735, 13.115, 12.58], [1.162, 12.81, 2.903], [5.724, 12.497, 0.63], [7.443, 12.09, 8.549], [13.677, 6.381, 5.102], [7.743, 0.929, 5.856], [9.83, 7.354, 3.699], [11.135, 9.945, 14.153], [2.743, 10.048, 9.573], [10.499, 3.228, 5.275], [3.771, 2.069, 5.094], [13.87, 0.528, 5.64], [8.527, 10.839, 5.742], [8.104, 7.165, 13.967], [2.759, 13.012, 7.796], [5.904, 9.328, 2.531], [11.396, 12.173, 7.548]]}}, "structure_relaxed_by_dft": {"cubic_cell_side_angstrom": 14.437, "positions_angstrom": {"As": [[12.17, 4.459, 1.877], [8.222, 4.532, 10.612], [13.824, 9.275, 2.663], [5.919, 1.134, 10.585], [8.893, 4.698, 13.75], [7.279, 4.221, 4.203], [12.786, 8.109, 0.779], [0.398, 4.113, 5.846], [1.384, 2.293, 12.725], [4.146, 13.249, 13.402], [1.808, 8.945, 2.446], [8.896, 1.275, 13.187], [11.894, 8.367, 7.26], [8.022, 4.146, 8.118], [2.454, 11.04, 1.289], [5.541, 4.303, 8.059], [1.34, 0.405, 0.038], [1.365, 4.974, 7.921], [6.199, 10.328, 12.692], [6.767, 1.316, 0.032], [4.804, 11.932, 11.426], [13.384, 2.621, 2.991], [14.426, 8.559, 13.426], [4.892, 1.161, 12.838]], "Ge": [[3.024, 6.819, 7.392], [14.277, 12.815, 7.641], [9.772, 13.275, 4.97], [5.849, 8.078, 4.731], [10.512, 13.152, 10.35], [7.857, 6.529, 4.937], [2.717, 3.655, 14.322], [13.663, 1.333, 0.934], [11.722, 0.976, 4.069], [5.519, 7.03, 8.092], [6.664, 3.806, 14.421], [13.46, 11.706, 1.853], [5.755, 13.898, 7.229], [11.588, 5.345, 4.094], [6.696, 13.281, 10.748], [10.746, 4.437, 10.616], [6.923, 11.539, 3.844], [8.137, 2.082, 10.965], [11.64, 2.11, 11.49], [4.653, 1.89, 7.751], [1.543, 8.792, 7.577], [6.023, 0.779, 3.859], [11.346, 10.024, 9.065], [10.117, 8.273, 12.619], [3.402, 7.968, 11.227], [13.907, 8.169, 8.707], [14.112, 14.275, 9.786], [1.855, 7.608, 0.346], [13.997, 5.865, 9.756], [12.592, 10.404, 5.946], [5.252, 4.291, 5.607], [12.883, 3.04, 7.122]], "Te": [[5.375, 9.466, 6.877], [1.746, 5.977, 11.524], [13.662, 10.309, 10.236], [0.85, 10.569, 5.736], [4.707, 4.752, 12.952], [12.68, 13.68, 11.928], [3.7, 6.363, 4.789], [4.083, 8.744, 13.704], [0.607, 11.094, 13.805], [4.814, 12.888, 4.85], [2.277, 14.168, 10.434], [9.895, 1.144, 9.252], [5.899, 7.44, 10.623], [9.154, 9.708, 10.576], [9.697, 3.603, 1.635], [13.715, 2.471, 9.803], [3.167, 1.593, 1.496], [8.416, 13.217, 2.558], [11.898, 13.83, 0.912], [13.501, 3.24, 13.485], [11.478, 11.336, 3.711], [5.773, 4.965, 2.167], [8.402, 6.696, 7.554], [11.882, 6.415, 12.05], [11.492, 5.258, 8.194], [2.371, 2.678, 8.941], [1.385, 5.246, 1.478], [8.771, 13.175, 12.488], [1.156, 12.908, 2.809], [6.134, 12.069, 0.247], [7.446, 12.179, 8.533], [13.789, 6.411, 5.086], [7.673, 0.914, 5.978], [10.006, 7.415, 3.76], [11.049, 9.955, 14.422], [2.813, 10.012, 9.58], [10.633, 3.212, 5.386], [3.79, 2.177, 5.157], [13.77, 0.575, 5.966], [8.491, 10.779, 5.712], [8.158, 7.177, 14.024], [2.721, 12.94, 7.965], [5.827, 9.54, 2.526], [11.397, 12.248, 7.613]]}}, "run_times": ["melt and quench on a learned NEP in LAMMPS, and an anneal on PET-MAD-S 1.6, 6 runs (100 atoms): 793 to 1,106 s each on 4 vCPUs (AMD EPYC, Intel Xeon).", "r²SCAN+rVV10 relaxation in VASP, 6 runs (100 atoms): 591 to 1,660 s each on 16 vCPUs (AMD EPYC, Intel Xeon).", "r²SCAN response to a field in VASP, 3 runs (100 atoms): 2,751 to 4,836 s each on 16 vCPUs (AMD EPYC).", "r²SCAN+rVV10 force constants in VASP, 3 runs (100 atoms): 465 to 776 s each on 16 vCPUs (AMD EPYC, Intel Xeon).", "r²SCAN+rVV10 elastic constants in VASP, 6 runs (100 atoms): 606 to 1,729 s each on 16 vCPUs (AMD EPYC, Intel Xeon).", "HSE06 levels in VASP, 4 runs (100 atoms): 174 to 189 s each on 16 vCPUs (AMD EPYC, Intel Xeon).", "r²SCAN optical spectrum in VASP, 4 runs (100 atoms): 424 to 620 s each on 16 vCPUs (AMD EPYC).", "r²SCAN response to a field in VASP, with no result: 94 s on 16 vCPUs (AMD EPYC)."]}